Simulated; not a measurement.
{"formula": "MnNi12Ge3", "space_group": "P4/mmm", "property": "electric field gradients and quadrupole couplings", "method": {"name": "r²SCAN", "program": "our DFT code", "known_error": "In our tests on 74 crystals, none a known magnet or with a U, 83 quadrupole couplings lay typically 10% from the measured ones, but small ones can be far off, and in four salts with nearly degenerate d orbitals Fe's Mössbauer splittings were mostly 1.6 to 3 times too large."}, "notes": ["The gradients are for atoms at rest. Vzz is the tensor's principal value of largest size. A coupling is the size of eQVzz/h, for the isotope's tabulated quadrupole moment Q (Stone, IAEA, INDC(NDS)-0833, 2021). A site's number counts its element's sites in the structure's order.", "The gradients are those of the magnetic state, whose order, uneven filling of the orbitals or slight distortion can give a site a gradient or an asymmetry that the structure's symmetry forbids. Where it makes a site's atoms differ, the largest is given. An NQR line leaves out the hyperfine field of that order, which would split it.", "The remaining notes are on the crystal's structure and ground state.", "r²SCAN can give a metal moments that are too large, or that the real one lacks, and can choose the wrong order."], "caution": "Some of these results are doubtful; see the notes after them.", "structure": {"cell": {"a": 3.541, "c": 14.15}, "sites": [["Mn", "1a", 0, 0, 0], ["Ni", "1c", 0.5, 0.5, 0], ["Ni", "1d", 0.5, 0.5, 0.5], ["Ni", "2h", 0.5, 0.5, 0.252], ["Ni", "4i", 0, 0.5, 0.1259], ["Ni", "4i", 0, 0.5, 0.3751], ["Ge", "1b", 0, 0, 0.5], ["Ge", "2g", 0, 0, 0.249]], "relaxed_in": "r²SCAN", "starting_structure": "a calculated one from the Alexandria database"}, "values": {"sites": {"Mn": {"Vzz_1e21_V_per_m2": 0.42, "asymmetry": 0.0, "Vzz_axis": "along c", "isotope": "55Mn", "quadrupole_coupling_size_MHz": 3.31, "highest_NQR_line_MHz": 0.994}, "Ni1": {"Vzz_1e21_V_per_m2": 2.04, "asymmetry": 0.0, "isotope": "61Ni", "quadrupole_coupling_size_MHz": 7.99, "highest_NQR_line_MHz": 4.0}, "Ni2": {"Vzz_1e21_V_per_m2": -4.78, "asymmetry": 0.0, "isotope": "61Ni", "quadrupole_coupling_size_MHz": 18.7, "highest_NQR_line_MHz": 9.35}, "Ni3": {"Vzz_1e21_V_per_m2": -3.74, "asymmetry": 0.0, "isotope": "61Ni", "quadrupole_coupling_size_MHz": 14.6, "highest_NQR_line_MHz": 7.32}, "Ni4": {"Vzz_1e21_V_per_m2": -0.83, "asymmetry": 0.46, "isotope": "61Ni", "quadrupole_coupling_size_MHz": 3.27, "highest_NQR_line_MHz": 1.69}, "Ni5": {"Vzz_1e21_V_per_m2": -4.42, "asymmetry": 0.03, "isotope": "61Ni", "quadrupole_coupling_size_MHz": 17.3, "highest_NQR_line_MHz": 8.66}, "Ge1": {"Vzz_1e21_V_per_m2": 0.2, "asymmetry": 0.0, "isotope": "73Ge", "quadrupole_coupling_size_MHz": 0.925, "highest_NQR_line_MHz": 0.154}, "Ge2": {"Vzz_1e21_V_per_m2": 0.02}}}, "ground_state": {"method": "r²SCAN", "program": "our DFT code", "energy_above_hull_meV_per_atom": 12, "magnetic_order": "ferromagnetic", "kind_of_order_is_decided_in_this_method": false}, "notes_on_the_results": {"notes": ["By Löwdin's projections, Mn's d orbitals hold 5.68 electrons, and dxy + dx²−y² − (dxz + dyz)/2 − dz² is +0.01, with z along the axis of Vzz. These counts move charge from anions to cations, so they compare only between sites with like neighbours, and to about 0.03 electron. A positive imbalance makes Vzz more positive, but uneven p orbitals, which aren't counted, often outweigh it.", "The gradient at Ni1, Ni2, Ni3, Ni4 and Ni5 is less sure than the known error says. In our repeats of gradients over 0.3 × 10²¹ V/m² that passed our other checks, our DFT code's and VASP's sizes differed by over a quarter at 17 of 48 sites of Ni and 12 of 44 of Ir, against 4% of all others.", "At Ni1, Ni2, Ni3, Ni4, Ni5, Ge1 and Ge2, a coarser mesh of k-points may change the gradient by up to a quarter, or by 0.04 × 10²¹ V/m² where it is small.", "At Ge2 the asymmetry comes out as 0.00, and 73Ge's coupling and highest NQR line as 0.075 and 0.012 MHz. Only Vzz is given as a value, and it shows only that the gradient is near zero, since in a metal so small a one may be mostly the k-mesh's noise.", "The remaining notes are on the crystal's structure and ground state.", "The magnetic order is undecided, since the lowest states are too close to rank with confidence."]}, "run_times": {"this_property": ["Our DFT code, r²SCAN single point with electric field gradients, 2 runs (16 atoms, spin-polarised): 38 s (484 k-points) and 41 s (1,014 k-points) on 16 vCPUs (AMD EPYC).", "Our DFT code, r²SCAN single point (16 atoms, 1,352 k-points, spin-polarised): 53 s on 16 vCPUs (AMD EPYC).", "Together these used 35 vCPU-minutes."]}}